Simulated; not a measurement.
{"formula": "ZrO2", "space_group": "P4_2/nmc", "property": "a dopant's or impurity's charge states, levels and formation energy", "of": {"defect": "interstitial F"}, "series": ["Guests between the atoms in ZrO2 (P4_2/nmc)", "F between the atoms in different crystals"], "results": {"r²SCAN": {"method": {"name": "r²SCAN supercell at one k-point, searched from several starting structures in PBEsol, corrected for its size, and set against HSE06's band edges, with the energies of the states that are stable or nearly so from a larger supercell of 144 atoms", "program": "VASP 6.6.1 for the supercells and the alignment of the band edges, and our DFT code for the host's permittivities, gap in HSE06 and competing phases, with our own scripts for the search, the relaxations and the size correction", "known_error": "As it's run here, against 10 measured levels of interstitials (all in Si or Ge), this method was 0.08 eV off on average, or 7% of the gap (18% at worst), where guessing mid-gap is 27% off. Any that it didn't find in the gap (2) count as at its edge. That passed our mark. The tests of the method as it's run here weren't blind: the calculation, and our rules for which values count, were refined after results on those cases had been seen, though nothing was fitted to them. Formation energies were checked only for 8 interstitial 3d metals in Si, and were 0.43 eV (16%) from measured ones on average, and mostly too low.", "formation_energies": "They are VASP's, all shifted by under 0.01 eV, which is our DFT code's difference from it on single points at a charge of −1, each with its own elements. That is because VASP's PAW files here are lighter."}, "values": {"host_band_gap_in_HSE06_eV": 5.71, "stable_charges": [3, 1, -1], "further_charges_may_be_stable": true, "transition_levels": [{"charges": "+3/+1", "above_valence_band_eV": 1.45, "below_conduction_band_eV": 4.26}, {"charges": "+1/-1", "above_valence_band_eV": 1.96, "below_conduction_band_eV": 3.75}], "formation_energy_with_fermi_level_at_valence_band_top_eV": {"+3": -2.62, "+1": 0.28, "0": 3.22, "-1": 4.2}, "formation_energy_with_fermi_level_in_mid_gap_eV": 1.34, "growth_for_these_energies": {"favours_the_defect": "most", "chemical_potentials_from_elements_at_0_K_eV": {"F": -2.83}, "in_equilibrium_with": ["O₂ gas at 1000 K and 1 bar", "solid ZrF₄ from the Materials Project"]}}, "bader_charges": {"method": "Bader's partition of r²SCAN's density in our DFT code, on VASP's structures and spins, in units of e. They are usually much smaller than formal charges.", "by_the_cell's_charge": {"+3": {"guest": -0.78, "nearest_neighbours": [{"element": "Zr", "count": 2, "mean_charge": 2.73, "in_the_perfect_crystal": 2.7}, {"element": "O", "count": 2, "mean_charge": -0.69, "in_the_perfect_crystal": -1.35}]}, "+1": {"guest": -0.79, "nearest_neighbours": [{"element": "Zr", "count": 3, "mean_charge": 2.72, "in_the_perfect_crystal": 2.7}, {"element": "O", "count": 4, "mean_charge": -1.17, "in_the_perfect_crystal": -1.35}]}, "−1": {"guest": -0.81, "nearest_neighbours": [{"element": "Zr", "count": 6, "mean_charge": 2.69, "in_the_perfect_crystal": 2.7}, {"element": "O", "count": 8, "mean_charge": -1.35, "in_the_perfect_crystal": -1.35}]}}}, "second_code": {"method": "Our DFT code repeated the stable states in r²SCAN as single points on VASP's structures and spins, with its own PAW files and its own energies of the elements. It then searched each for a lower electronic state, with the spin free and the atoms held. The structures, the band edges, any change in a larger supercell and any hydrogen-like estimate are taken from the first calculation, so those aren't checked.", "levels_above_valence_band": {"(+3/+1)": {"VASP_eV": 1.45, "dft_eV": 1.48, "difference_as_percent_of_the_gap": 0.5}, "(+1/−1)": {"VASP_eV": 1.96, "dft_eV": 1.98, "difference_as_percent_of_the_gap": 0.3}}, "formation_energy_from_the_elements_in_mid_gap": {"VASP_eV": -1.48, "dft_eV": -1.48, "difference_as_percent": -0.1}, "search_by_charge": {"+3": "It found no state more than 0.05 eV lower.", "+1": "It found no state more than 0.05 eV lower.", "−1": "It found no state more than 0.05 eV lower."}}}, "HSE06": {"method": {"name": "HSE06 supercell at one k-point, with the atoms relaxed from where r²SCAN left them after a search in PBEsol, and corrected for its size, with r²SCAN's changes of energy in a larger supercell of 144 atoms", "program": "Our DFT code, after the semilocal runs in VASP 6.6.1, with our own scripts for the search, the relaxations and the size correction", "known_error": "As it's run here, against 9 measured levels of interstitials (all in Si or Ge), this method was 0.13 eV off on average, or 12% of the gap (28% at worst), where guessing mid-gap is 26% off. Any that it didn't find in the gap (2) count as at its edge. That missed our pass mark, since it lacked over a fifth of the levels. It gave no value for 1 more. The tests of the method as it's run here weren't blind: the calculation, and our rules for which values count, were refined after results on those cases had been seen, though nothing was fitted to them."}, "values": {"host_band_gap_eV": 5.71, "stable_charges": [3, 1, -1], "further_charges_may_be_stable": true, "transition_levels": [{"charges": "+3/+1", "above_valence_band_eV": 1.6, "below_conduction_band_eV": 4.11}, {"charges": "+1/-1", "above_valence_band_eV": 2.11, "below_conduction_band_eV": 3.6}]}}, "DD-RSH-CAM": {"method": {"name": "DD-RSH-CAM supercell at one k-point, with the atoms relaxed from where r²SCAN left them after a search in PBEsol, and corrected for its size, with r²SCAN's changes of energy in a larger supercell of 144 atoms", "program": "Our DFT code, after the semilocal runs in VASP 6.6.1, with our own scripts for the search, the relaxations and the size correction", "known_error": "As it's run here, against 9 measured levels of interstitials (all in Si or Ge), this method was 0.23 eV off on average, or 20% of the gap (54% at worst), and mostly too high, where guessing mid-gap is 26% off. Any that it didn't find in the gap (2) count as at its edge. That missed our pass mark, since it lacked over a fifth of the levels. It gave no value for 1 more. The tests of the method as it's run here weren't blind: the calculation, and our rules for which values count, were refined after results on those cases had been seen, though nothing was fitted to them."}, "values": {"host_band_gap_eV": 6.64, "stable_charges": [3, 1, -1], "further_charges_may_be_stable": true, "transition_levels": [{"charges": "+3/+1", "above_valence_band_eV": 2.22, "below_conduction_band_eV": 4.41}, {"charges": "+1/-1", "above_valence_band_eV": 2.78, "below_conduction_band_eV": 3.85}]}}}, "agreement": "The functionals r²SCAN, HSE06 and DD-RSH-CAM agree that this defect can turn positive (a donor level) or negative (an acceptor level), and that it is stable at a charge of +3, +1 and −1. A level counts here however deep it is, and needn't dope the crystal. Further charges may be stable in each. Of the levels that can be compared, (+3/+1) differs most: r²SCAN, HSE06 and DD-RSH-CAM put it 25%, 28% and 33% of the way up their gaps, and differ by 8% of the gap. These results aren't independent: the hybrids start from r²SCAN's structures and spins, or from each other's, and try no other charge, and r²SCAN takes HSE06's band edges.", "formation_energy_from_the_elements_in_mid_gap": {"about": "The guest comes from its element at 0 K, and any atom that it replaces returns to its own, so no compound limits their chemical potentials. The Fermi level is in the middle of HSE06's gap, and each method has its own lowest charge there. The elements have r²SCAN's structures and magnetic orders in each method, but for weak moments and moves worth under 0.05 eV, and any change that r²SCAN found in a larger supercell is added in each. Unless it's noted otherwise, the r²SCAN and rev-vdW-DF2 values are VASP's, shifted by our DFT code's difference from it on single points in r²SCAN. The HSE06 value comes from the same code and supercells as its levels, with no dispersion forces. The rev-vdW-DF2 value comes from single points in VASP on r²SCAN's structures and spins, at each charge within 0.5 eV of the lowest in r²SCAN. HSE06's and rev-vdW-DF2's formation energies haven't been checked against measurements.", "r²SCAN": {"program": "VASP, shifted towards our DFT code", "charge": -1, "energy_eV": -1.48}, "HSE06": {"program": "our DFT code", "charge": -1, "energy_eV": -1.23, "by_charge_with_fermi_level_at_valence_band_top_eV": {"+3": -5.81, "+1": -2.6, "−1": 1.62}}, "rev-vdW-DF2": {"program": "VASP, shifted towards our DFT code", "charge": -1, "energy_eV": -1.47}, "agreement": {"on_the_sign": "they agree", "spread_eV": 0.25, "spread_as_percent_of_the_mean_size": 18}}, "explaining_quantities": {"about": "These are for the first supercell, and the charges that came out stable, except those whose energy is only an estimate. Each functional relaxes from the last one's structure, and stops once it's predicted to gain under 8 meV more (16 in r²SCAN, after its first step), so distances may be a few hundredths of an Å off its own minimum, or still the last one's. One k-point can split bonds that should be equal, by as much as 6% for a soft centre in a narrow gap, and so a splitting of that size doesn't show a real distortion. A guest's move off its site may be false too. Orbitals are Kohn–Sham ones at the supercell's one k-point, which misses the band edges, and count from that functional's own valence-band top with no correction for the cell's charge, so they aren't transition levels. The nearest atoms needn't all be bonded.", "host_band_edges_on_r²SCAN's_structure_with_the_mean_potentials_aligned": {"r²SCAN": {"valence_band_top_eV": 0.0, "conduction_band_bottom_eV": 4.59}, "HSE06": {"valence_band_top_eV": -0.72, "conduction_band_bottom_eV": 4.99}}, "host_static_permittivity_in_r²SCAN_principal_values": [18.0, 76.2, 76.2], "r²SCAN": {"moments_and_shares": "within VASP's atomic spheres", "by_charge": {"+3": {"nearest_atoms_Å": {"Zr": [2.08, 2.14], "O": [2.34, 2.53, 2.55]}, "largest_move_of_a_host_atom_Å": 1.46, "the_cell's_moment_μB": 0, "highest_filled_orbital": {"eV": 0.05, "percent_on_the_guest": 0}, "lowest_empty_orbital": {"eV": 4.51, "percent_on_the_guest": 0}}, "+1": {"no_atom_moved_in_this_functional": true, "nearest_atoms_Å": {"Zr": [2.13, 2.23, 2.3], "O": [2.22, 2.35, 2.41, 2.44]}, "largest_move_of_a_host_atom_Å": 1.71, "the_cell's_moment_μB": 0, "highest_filled_orbital": {"eV": 0.04, "percent_on_the_guest": 0}, "lowest_empty_orbital": {"eV": 4.77, "percent_on_the_guest": 0}}, "-1": {"no_atom_moved_in_this_functional": true, "nearest_atoms_Å": {"O": [2.35, 2.36, 2.37, 2.37, 2.37, 2.39, 2.39, 2.43], "Zr": [2.39, 2.41, 2.46, 2.46]}, "largest_move_of_a_host_atom_Å": 0.42, "the_cell's_moment_μB": 0, "highest_filled_orbital": {"eV": -0.02, "percent_on_the_guest": 0}, "lowest_empty_orbital": {"eV": 4.67, "percent_on_the_guest": 0}}}}, "HSE06": {"moments_and_shares": "Hirshfeld's and Voronoi's, in our DFT code", "by_charge": {"+3": {"nearest_atoms_Å": {"Zr": [2.07, 2.15], "O": [2.38, 2.53, 2.57]}, "largest_move_of_a_host_atom_Å": 1.47, "the_cell's_moment_μB": 0, "highest_filled_orbital": {"eV": 0.04, "percent_on_the_guest": 0}, "lowest_empty_orbital": {"eV": 5.91, "percent_on_the_guest": 1}}, "+1": {"nearest_atoms_Å": {"Zr": [2.12, 2.23, 2.31], "O": [2.24, 2.37, 2.43, 2.44]}, "largest_move_of_a_host_atom_Å": 1.71, "the_cell's_moment_μB": 0, "highest_filled_orbital": {"eV": -0.01, "percent_on_the_guest": 0}, "lowest_empty_orbital": {"eV": 5.94, "percent_on_the_guest": 0}}, "-1": {"nearest_atoms_Å": {"O": [2.36, 2.37, 2.37, 2.38, 2.38, 2.38, 2.39, 2.42], "Zr": [2.4, 2.41, 2.46, 2.46]}, "largest_move_of_a_host_atom_Å": 0.41, "the_cell's_moment_μB": 0, "highest_filled_orbital": {"eV": -0.05, "percent_on_the_guest": 0}, "lowest_empty_orbital": {"eV": 5.82, "percent_on_the_guest": 1}}}}, "DD-RSH-CAM": {"moments_and_shares": "Hirshfeld's and Voronoi's, in our DFT code", "by_charge": {"+3": {"nearest_atoms_Å": {"Zr": [2.07, 2.14], "O": [2.4, 2.53, 2.59]}, "largest_move_of_a_host_atom_Å": 1.49, "the_cell's_moment_μB": 0, "highest_filled_orbital": {"eV": 0.0, "percent_on_the_guest": 0}, "lowest_empty_orbital": {"eV": 6.89, "percent_on_the_guest": 1}}, "+1": {"nearest_atoms_Å": {"Zr": [2.12, 2.23, 2.31], "O": [2.24, 2.38, 2.44, 2.45]}, "largest_move_of_a_host_atom_Å": 1.73, "the_cell's_moment_μB": 0, "highest_filled_orbital": {"eV": -0.04, "percent_on_the_guest": 0}, "lowest_empty_orbital": {"eV": 6.87, "percent_on_the_guest": 0}}, "-1": {"nearest_atoms_Å": {"O": [2.35, 2.37, 2.37, 2.38, 2.38, 2.38, 2.39, 2.42], "Zr": [2.4, 2.41, 2.46, 2.47]}, "largest_move_of_a_host_atom_Å": 0.4, "the_cell's_moment_μB": 0, "highest_filled_orbital": {"eV": -0.06, "percent_on_the_guest": 0}, "lowest_empty_orbital": {"eV": 6.75, "percent_on_the_guest": 1}}}}}, "structure": {"host": {"relaxed_in": "r²SCAN", "relaxed_by": "our DFT code", "origin_choice": 2, "cell": {"a": 3.601, "c": 5.227}, "sites": [["Zr", "2a", 0.75, 0.25, 0.75], ["O", "4d", 0.25, 0.25, 0.0532]], "starting_structure": "a calculated one from the Materials Project"}, "defect_in_r²SCAN": {"supercell_vectors_Å": [[3.601, 7.202, -5.227], [3.601, 7.202, 5.227], [7.202, -3.601, -5.227]], "the_16_nearest_atoms_from_the_guest_by_charge_Å": {"+3": [["Zr", -0.9, 1.47, -1.17], ["Zr", 1.04, -0.74, 1.72], ["O", -1.72, -1.54, 0.38], ["O", 1.09, 1.35, 1.84], ["O", 0.98, -2.32, 0.43], ["O", -0.8, -0.46, -2.5], ["O", 1.01, 1.39, -2.03], ["O", 2.71, -0.38, 0.12], ["Zr", -0.65, -2.42, -1.2], ["O", -2.43, 1.29, 0.49], ["O", -0.77, -0.41, 2.73], ["O", -0.57, 3.1, 0.05], ["Zr", -2.67, -0.36, 1.79], ["O", 1.1, -2.21, -2.19], ["Zr", 2.89, 1.35, -1.11], ["Zr", 2.77, -2.2, -0.94]], "+1": [["Zr", 0.56, -1.9, -0.77], ["O", 1.61, 1.32, 0.77], ["Zr", 0.47, 1.98, -0.91], ["Zr", -1.34, 0.04, 1.87], ["O", -1.27, -1.79, 0.84], ["O", -1.27, 1.89, 0.79], ["O", 0.56, 0.17, -2.37], ["O", -1.26, -1.72, -1.82], ["O", 2.14, -1.67, 0.82], ["O", 0.49, -0.06, 2.82], ["O", -1.32, 1.84, -1.86], ["O", -3.04, 0.04, 0.33], ["Zr", 2.45, -0.04, 2.07], ["O", 2.33, -1.71, -1.79], ["O", 2.38, 1.94, -1.72], ["Zr", -1.26, 0.15, -3.35]], "-1": [["O", 0.19, 2.1, 1.05], ["O", -1.8, 0.04, 1.53], ["O", -0.16, -2.09, 1.09], ["O", 1.8, -0.1, 1.53], ["O", -2.06, 0.13, -1.17], ["O", 2.07, -0.21, -1.18], ["Zr", -1.59, 1.78, 0.05], ["O", 0.08, 1.76, -1.62], ["Zr", 1.83, 1.56, -0.15], ["O", -0.06, -1.82, -1.6], ["Zr", -1.82, -1.64, -0.14], ["Zr", 1.61, -1.86, 0.06], ["Zr", 0.0, -0.06, 2.62], ["Zr", 0.01, -0.04, -2.72], ["O", -0.04, 1.74, 3.6], ["O", 0.06, -1.83, 3.63]]}}}, "notes": {"on all the methods": ["Charges from +3 to −1 were calculated, in a supercell of 60 atoms whose images lie 9.6 Å apart. There, at one mean-value k-point, away from Γ, VASP relaxed 83 defect structures with PBEsol, and then, with r²SCAN, the best at each charge that the defect held. A relaxation stops, often at its first step in the second functional, once it is predicted to gain under 4 meV more in the first or 8 meV in the second (16 after its first step), and that gain is counted. One that runs out of steps may have up to 50 meV left. The size correction (after Kumagai and Oba) uses a static permittivity of 18 to 76 by axis. Of the structures in PBEsol, 48 began from random places, at charges of +3, +2, +1 and −1, and three of these came to no usable end. Where PBEsol left other forms near the best there, the lowest few were relaxed in r²SCAN too. Last, five in PBEsol began from the best structure of a nearby charge. That stage, with its finds carried to nearby charges, lowered the first supercell's own state by 0.29 eV at +3. Since the first supercell's size can decide between close structures, four more of them, at charges of +3 and −1, were relaxed in r²SCAN in a larger one too. For the charge +3 such a structure lies 0.28 eV (5% of HSE06's gap) below the earlier choice there, and 0.04 eV above it in the first supercell. It takes that one's place in both cells. A structure that was replaced didn't go on to the hybrids, in which it could be the lower.", "Only its likeliest places and some random ones were calculated, so a lower one may have been missed.", "A guest that takes a host atom's site, and leaves that atom between the others, can count as this defect too, but the search often misses such forms. The values aren't compared with those of the two as separate defects, which may cost less.", "Only the nearest neighbours are listed, so longer bonds may be left out.", "Every value leaves out spin–orbit coupling, which in r²SCAN hardly changes the host's gap.", "The host was relaxed with its symmetry kept. On a coarser k-mesh that both codes took, VASP's gap with the supercell's PAW files differs from our DFT code's in HSE06 by +0.002 eV (+0.0%), and in DD-RSH-CAM by +0.007 eV (+0.1%).", "DD-RSH-CAM's share of exact exchange comes from the electronic permittivity in r²SCAN, and wasn't made self-consistent. Fitted to the screening in the random-phase approximation on r²SCAN's bands, its inverse range is 1.49 Å⁻¹.", "The search can still miss a lower structure. In 91 settled defects of a random sample, twelve further random starting structures at each charge that they held lowered the least energy at some Fermi level by over 0.1 eV in 11, in r²SCAN's first supercell. The median of those falls was 0.4 eV (17% of the gap), and the largest 1.9 eV. Counting unstable charges too, 27 of 424 states fell by over 0.1 eV. This record's values include no such further random structures.", "At a charge of +3, the stage with random starts replaced the search's earlier state, for a gain of under 0.5 eV. That earlier state may not have gone on to any larger supercell or hybrid, where it could be the lower. ", "To scale any error here, 0.1 eV is 1.8% of this crystal's gap in HSE06. The tests and other runs of ours that the methods' notes cite mostly used earlier builds of the programs."], "on r²SCAN": ["Aligned by the mean electrostatic potential, HSE06's valence-band top lies 0.72 eV below r²SCAN's, and its conduction-band bottom 0.40 eV above r²SCAN's, whose gap is 4.59 eV with the supercell's settings. Unless it is said below, a deep level stays put while those edges move, so its depth changes by that edge's shift.", "With r²SCAN, VASP also relaxed the states that are stable or nearly so in a larger supercell, of 144 atoms whose images lie 12.7 Å apart, and corrected them likewise. That changed their energies by −0.14 eV at +3, −0.07 eV at +2, −0.05 eV at +1, −0.08 eV at 0 and −0.04 eV at −1. The results include those changes, while the structures are the first cell's. Any other charge takes the change of the nearest one that was repeated, or of that one's earlier structure where the larger cell chose another. Counting from the valence-band top, and with the structures that the larger cell chose, the first cell alone gave (+3/+1) at 1.40 eV; (+1/−1) at 1.96 eV.", "The level (+3/+1) takes more than one electron at once (negative U), and there the charge +2 lies 0.53 eV higher. The level (+1/−1) takes more than one electron at once (negative U), and there the charge 0 lies 0.98 eV higher.", "At a charge of −1, it has 8 O at 2.35 to 2.43 Å and 6 Zr at 2.39 to 2.72 Å. At a charge of +1, it has 3 Zr at 2.13 to 2.30 Å and 4 O at 2.22 to 2.44 Å, and one O atom has moved 1.7 Å away from it, and two O have formed a bond of 1.44 Å. At a charge of +3, it has 2 Zr at 2.08 to 2.14 Å and 2 O at 2.34 to 2.53 Å, and 2 O atoms have moved 1.3 to 1.5 Å away from it, and two O have formed a bond of 1.45 Å.", "From its element at 0 K, whatever else that would form, it costs 2.83 eV less.", "The search stops at a charge of +3, though the defect may have more electrons to lose. So a level may be missing, and the formation energy too high where the Fermi level is low. Runs beyond it were made, but some didn't settle or moved atoms too far out for this cell.", "These numbers aren't settled, and are only for information. With the Fermi level at the valence-band top, the formation energy came out at −0.63 eV at a charge of +2.", "F₂ and O₂ are taken as no richer than at 1000 K and 1 bar, and all else is at 0 K. With the Fermi level less than 0.87 eV above the valence-band top, or less than 1.51 eV below the conduction-band bottom, its energy is below zero, so it would form until it had pushed the Fermi level back.", "HSE06 often makes so wide a gap too narrow, by a few tenths of an eV or, in the widest, by over 2 eV, so levels may lie further from one edge or both than is given, and one just inside the true gap may be missed. The edges' error also passes into the formation energies of charged states, and of those with a shallow or localised carrier.", "At a charge of +3, some of the holes are in a bond between the host's own O atoms. In r²SCAN the lowest such bond that we found in the perfect crystal, calculated likewise, has its own level (+2/0) 1.22 eV above the valence-band top. To move two of the defect's holes into one far away would cost 0.47 eV at +3. The perfect crystal wasn't tried with several such bonds, which may attract each other, so a level at which a second one forms may still be the host's.", "The chemical potentials rest on energies at 0 K in r²SCAN, by our DFT code, of the elements, the host and any competing phases, each relaxed within its symmetry and searched for lower magnetic states in small cells. Those phases were picked from lists of known and predicted crystals by earlier calculations and learned potentials' estimates, so one may have been missed. Unmeasured cells that seem to be only the host with a little of the guest weren't counted.", "Between the charges +3 and +1 this F's Bader charge changes by only 0.01 e, so the carriers that make that difference probably lie mostly on the host's atoms.", "Between the charges +1 and −1 this F's Bader charge changes by only 0.02 e, so the carriers that make that difference probably lie mostly on the host's atoms."], "on HSE06": ["Our DFT code then relaxed the perfect cell and five of the defect's structures in HSE06, on the same lattice. The perfect cell's atoms moved by up to 0.02 Å, which gained 0.02 eV, and the defect's structures were given the same moves beforehand. The valence-band top and the gap of 5.71 eV are HSE06's by our DFT code for the crystal's own cell, whose atoms were relaxed likewise, but on a k-mesh and with its symmetry kept. That hardly changed the gap.", "At each structure's end our DFT code searched for a lower electronic state, with the net spin free. The atoms were held in that search, so it can miss a state that is lower only once they have moved. For the states that count it found none more than 0.03 eV lower.", "With r²SCAN, VASP also relaxed the states that are stable or nearly so in a larger supercell, of 144 atoms whose images lie 12.7 Å apart, and corrected them likewise. That changed their energies by −0.14 eV at +3, −0.07 eV at +2, −0.05 eV at +1, −0.08 eV at 0 and −0.04 eV at −1. HSE06 wasn't run in that cell, and its energies at those charges are given the same changes. Any other charge takes the change of the nearest one that was repeated, or of that one's earlier structure where the larger cell chose another.", "As the Fermi level rises through the gap, the defect's charge goes from +3 to +1, then −1. (+3/+1) lies 1.60 eV above the valence-band top and 4.11 eV below the conduction-band bottom. It takes more than one electron at once (negative U), and there the charge +2 lies 0.76 eV higher. (+1/−1) lies 2.11 eV above the valence-band top and 3.60 eV below the conduction-band bottom. It takes more than one electron at once (negative U), and there the charge 0 lies 1.13 eV higher.", "Counting from the valence-band top, the study from r²SCAN's energies, in the same gap, has (+3/+1) at 1.45 eV; (+1/−1) at 1.96 eV.", "At a charge of −1, it has 8 O at 2.36 to 2.42 Å and 6 Zr at 2.40 to 2.71 Å. At a charge of +1, it has 3 Zr at 2.12 to 2.31 Å and 4 O at 2.24 to 2.44 Å, and one O atom has moved 1.7 Å away from it, and two O have formed a bond of 1.42 Å. At a charge of +3, it has 2 Zr at 2.07 to 2.15 Å and 2 O at 2.38 to 2.53 Å, and 2 O atoms have moved 1.3 to 1.5 Å away from it, and two O have formed a bond of 1.43 Å.", "The defect's own relaxation in HSE06 gained 0.05 eV at +3, 0.21 eV at +2, 0.04 eV at +1, 0.03 eV at 0 and 0.02 eV at −1.", "The search stops at a charge of +3, though the defect may have more electrons to lose. So a level may be missing where the Fermi level is low. Runs beyond it were made, but some didn't settle or moved atoms too far out for this cell.", "HSE06 often makes so wide a gap too narrow, by a few tenths of an eV or, in the widest, by over 2 eV, so levels may lie further from one edge or both than is given, and one just inside the true gap may be missed.", "At a charge of +3, some of the holes are in a bond between the host's own O atoms. In HSE06 the lowest such bond that we found in the perfect crystal, calculated likewise, has its own level (+2/0) 1.36 eV above the valence-band top. To move two of the defect's holes into one far away would cost 0.49 eV at +3. The perfect crystal wasn't tried with several such bonds, which may attract each other, so a level at which a second one forms may still be the host's."], "on DD-RSH-CAM": ["Our DFT code then relaxed the perfect cell and five of the defect's structures in DD-RSH-CAM, on the same lattice. The perfect cell's atoms moved by up to 0.03 Å, which gained 0.08 eV, and the defect's structures were given the same moves beforehand. The valence-band top and the gap of 6.64 eV are DD-RSH-CAM's by our DFT code for the crystal's own cell, whose atoms were relaxed likewise, but on a k-mesh and with its symmetry kept. That widened the gap by 0.03 eV. DD-RSH-CAM's share of exact exchange falls from 100% at short range to 20% at long range, which is the inverse of the crystal's electronic permittivity, and is half way between at 0.3 Å. Where a band edge is made of d levels whose shell isn't full, DD-RSH-CAM's gap can be far too wide: by 1 to 3 eV in the monoxides from MnO to NiO (Liu et al., 2020, J. Phys.: Condens. Matter 32, 015502). In our tests it is 0.7 eV too wide in TiO₂, whose shell is empty, and in LiCoO₂, whose cobalt has no moment, it is 6.5 eV where HSE06 gives 4.2.", "At each structure's end our DFT code searched for a lower electronic state, with the net spin free. The atoms were held in that search, so it can miss a state that is lower only once they have moved. For the states that count it found none more than 0.03 eV lower.", "With r²SCAN, VASP also relaxed the states that are stable or nearly so in a larger supercell, of 144 atoms whose images lie 12.7 Å apart, and corrected them likewise. That changed their energies by −0.14 eV at +3, −0.07 eV at +2, −0.05 eV at +1, −0.08 eV at 0 and −0.04 eV at −1. DD-RSH-CAM wasn't run in that cell, and its energies at those charges are given the same changes. Any other charge takes the change of the nearest one that was repeated, or of that one's earlier structure where the larger cell chose another.", "As the Fermi level rises through the gap, the defect's charge goes from +3 to +1, then −1. (+3/+1) lies 2.22 eV above the valence-band top and 4.41 eV below the conduction-band bottom. It takes more than one electron at once (negative U), and there the charge +2 lies 0.75 eV higher. (+1/−1) lies 2.78 eV above the valence-band top and 3.85 eV below the conduction-band bottom. It takes more than one electron at once (negative U), and there the charge 0 lies 1.04 eV higher.", "Counting from the valence-band top, the study from r²SCAN's energies, in HSE06's gap of 5.7 eV, has (+3/+1) at 1.45 eV; (+1/−1) at 1.96 eV. That puts (+3/+1) 4.26 eV and (+1/−1) 3.75 eV below HSE06's conduction-band bottom.", "At a charge of −1, it has 8 O at 2.35 to 2.42 Å and 6 Zr at 2.40 to 2.71 Å. At a charge of +1, it has 3 Zr at 2.12 to 2.31 Å and 4 O at 2.24 to 2.45 Å, and one O atom has moved 1.7 Å away from it, and two O have formed a bond of 1.40 Å. At a charge of +3, it has 2 Zr at 2.07 to 2.14 Å and 1 O at 2.40 Å, and 2 O atoms have moved 1.3 to 1.5 Å away from it, and two O have formed a bond of 1.41 Å.", "The defect's own relaxation in DD-RSH-CAM gained 0.13 eV at +3, 0.43 eV at +2, 0.09 eV at +1, 0.07 eV at 0 and 0.04 eV at −1.", "The search stops at a charge of +3, though the defect may have more electrons to lose. So a level may be missing where the Fermi level is low. Runs beyond it were made, but some didn't settle or moved atoms too far out for this cell.", "At a charge of +3, some of the holes are in a bond between the host's own O atoms. In DD-RSH-CAM the lowest such bond that we found in the perfect crystal, calculated likewise, has its own level (+2/0) 1.98 eV above the valence-band top. To move two of the defect's holes into one far away would cost 0.49 eV at +3. The perfect crystal wasn't tried with several such bonds, which may attract each other, so a level at which a second one forms may still be the host's."]}, "run_times": ["HSE06 single point, with a search for lower states, in our DFT code (60 atoms): 186 s on 8 vCPUs (AMD EPYC).", "HSE06 relaxation, with a search for lower states, in our DFT code, 6 runs (60 to 61 atoms): 112 to 777 s each on 8 vCPUs (AMD EPYC, Intel Xeon).", "HSE06 band edges of the host in our DFT code (6 atoms): 7 s on 16 vCPUs (AMD EPYC).", "HSE06 relaxation of the host's own cell in our DFT code (6 atoms): 18 s on 8 vCPUs (AMD EPYC).", "HSE06 band edges of the host in our DFT code (6 atoms): 16 s on 8 vCPUs (AMD EPYC).", "DD-RSH-CAM single point, with a search for lower states, in our DFT code (60 atoms): 276 s on 8 vCPUs (AMD EPYC).", "DD-RSH-CAM relaxation, with a search for lower states, in our DFT code, 6 runs (60 to 61 atoms): 160 to 1,483 s each on 8 vCPUs (AMD EPYC, Intel Xeon).", "DD-RSH-CAM band edges of the host in our DFT code (6 atoms): 8 s on 16 vCPUs (AMD EPYC).", "DD-RSH-CAM relaxation of the host's own cell in our DFT code (6 atoms): 31 s on 8 vCPUs (Intel Xeon).", "DD-RSH-CAM band edges of the host in our DFT code (6 atoms): 13 s on 8 vCPUs (AMD EPYC).", "HSE06 single point of a reference in our DFT code (2 atoms): 5 s on 8 vCPUs (AMD EPYC).", "r²SCAN single point, with a search for lower states, in our DFT code, 4 runs (60 to 61 atoms): 41 to 66 s each on 8 vCPUs (Intel Xeon).", "r²SCAN single point of a reference in our DFT code (2 atoms): 5 s on 8 vCPUs (AMD EPYC)."]}